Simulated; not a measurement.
{"formula": "MgZrIrPt", "space_group": "F-43m", "property": "Mössbauer parameters", "of": {"nucleus": "193Ir"}, "method": {"name": "r²SCAN", "program": "dft", "known_error": "In our tests its isomer shifts missed 7 measured ones by 0.12 mm/s on average, of a range of 2.5, but none was in an alloy."}, "notes": ["The parameters are for atoms at rest. They are calculated with harder PAW data than usual. Velocities are for the γ ray of 73 keV.", "The isomer shift is against Ir metal, from the density at the nucleus by a straight line that is fitted to the measured shifts of 7 sites. So few sites make the known error itself unsure, and five of them are complex ions, which we calculated in salts of our own choice.", "The values leave out spin–orbit coupling."], "structure": {"cell": {"a": 6.455}, "sites": [["Mg", "4a", 0, 0, 0], ["Zr", "4b", 0.5, 0.5, 0.5], ["Ir", "4c", 0.25, 0.25, 0.25], ["Pt", "4d", 0.75, 0.75, 0.75]], "relaxed_in": "r²SCAN", "starting_structure": "a calculated one from the Alexandria database"}, "values": {"sites": {"Ir": {"isomer_shift_mm_per_s": 1.18, "quadrupole_splitting_mm_per_s": 0}}}, "ground_state": {"method": "r²SCAN", "program": "dft", "energy_above_hull_meV_per_atom": 55, "magnetic_order": "none"}, "notes_on_the_results": {"notes": ["By Löwdin's projections, Ir's d orbitals hold 8.26 electrons. These counts move charge from anions to cations, so they compare only between sites with like neighbours, and to about 0.03 electron."]}, "run_times": {"this_property": ["r²SCAN single point with electric field gradients, 2 runs (4 atoms, 800 eV cutoff): 81 s (18×18×18 k-mesh) and 2.6 min (25×25×25 k-mesh) on 4 vCPUs (Intel Xeon).", "r²SCAN single point (4 atoms, 15×15×15 k-mesh): 16 s on 4 vCPUs (Intel Xeon).", "Together these used 17 vCPU-minutes."]}}